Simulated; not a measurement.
{"formula": "Mg6TiO8", "space_group": "Fm-3m", "property": "point defect", "of": {"defect": "interstitial H"}, "method": {"name": "HSE06 supercell at one k-point, with the atoms held where r²SCAN left them after a search in PBEsol, and corrected for its size", "program": "VASP 6.6.1, with our DFT code for the band gap and the permittivities, and pydefect 0.10.1 for the correction", "known_error": "This sort of defect wasn't checked systematically, but donors' levels deeper than 0.1 eV were 0.3 eV from measured ones on average, and anion vacancies' 0.5 eV."}, "notes": ["Charges from +1 to −1 were calculated, in a supercell of 90 atoms whose images lie 10.3 Å apart. There, at one mean-value k-point, away from Γ, VASP relaxed eleven defect structures with PBEsol, and then, with r²SCAN, the best at each charge that the defect held. A relaxation stops, often at its first step in the second functional, once it is predicted to gain under 4 meV more in the first or 8 meV in the second, and that gain is counted. One that runs out of steps may have up to 50 meV left. The size correction (after Kumagai and Oba) uses a static permittivity of 11.9.", "Only its likeliest places were calculated, so a lower one may have been missed. Only the nearest neighbours are listed, so longer bonds may be left out.", "In such a compound of Ti, HSE06's gap may be too wide as well as too narrow, and the levels' depths err with it.", "The remaining notes are on the crystal's structure and ground state.", "In a wide-gap oxide of Ti, V, Nb, Ta, Mo or W, the gap in r²SCAN is typically 0 to 15% below the measured edge of absorption, by our tests."], "structure": {"cell": {"a": 8.427}, "sites": [["Mg", "24d", 0, 0.25, 0.25], ["Ti", "4a", 0, 0, 0], ["O", "8c", 0.25, 0.25, 0.25], ["O", "24e", 0.2319, 0, 0]], "relaxed_in": "r²SCAN", "starting_structure": "a calculated one, made by putting other elements into a structure from the Materials Project or the Crystallography Open Database and relaxing it with the learned potential PET-OMat"}, "values": {"host_band_gap_eV": 5.47, "stable_charges": [1, 0], "transition_levels": [{"charges": "+1/0", "above_valence_band_eV": 4.29, "below_conduction_band_eV": 1.18}]}, "ground_state": {"method": "r²SCAN", "program": "our DFT code", "energy_above_hull_meV_per_atom": 32, "magnetic_order": "none"}, "notes_on_the_results": {"notes": ["VASP then ran HSE06 on three of the defect's structures and on the perfect cell, with the atoms held. Those are the states that were stable in r²SCAN or might become so, and the hybrid hasn't tested any other charge. The valence-band top is the perfect cell's highest level, moved by r²SCAN's step from its k-point to the true top, and the gap of 5.5 eV is HSE06's by our DFT code.", "As the Fermi level rises through the gap, the defect's charge goes from +1 to 0. (+1/0) lies 4.29 eV above the valence-band top and 1.18 eV below the conduction-band bottom. No negative state was found to be stable in the gap.", "Counting from the valence-band top, the study from r²SCAN's energies, in the same gap, has (+1/0) at 4.60 eV.", "At a charge of +1, it has 1 O at 0.97 Å. At a charge of 0, with one unpaired electron and 92% of the atoms' spin on one Ti, it has 1 O at 0.98 Å."]}, "run_times": {"this_property": ["Our DFT code, r²SCAN single point (15 atoms, 4×4×4 k-mesh): 7 s on 4 vCPUs (AMD EPYC).", "Our DFT code, HSE06 single point with band energies (15 atoms, 4×4×4 k-mesh, bands at 1 k-point): 16 s on 16 vCPUs (AMD EPYC).", "Our DFT code, r²SCAN single point with band energies (15 atoms, 5×5×5 k-mesh, bands at 4 k-points): 6 s on 4 vCPUs (AMD EPYC).", "Our DFT code, r²SCAN DFPT Γ-point phonons, permittivity and Born charges with their ground state (15 atoms, 4×4×4 k-mesh, further k-points of its own for the field's response): 20 s on 16 vCPUs (AMD EPYC).", "pydefect, finite-size charge corrections, 13 runs: 2 to 3 s each on 4 vCPUs, summing to 28 s.", "Its runs, timed or not, include those on the perfect crystal, and the semilocal search for the defect's structures."]}}